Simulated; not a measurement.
{"formula": "Ti10CrBi4Sb", "space_group": "I422", "property": "Mössbauer parameters", "of": {"nucleus": "121Sb"}, "method": {"name": "r²SCAN", "program": "dft", "known_error": "In our tests its isomer shifts missed 16 measured ones by 0.5 mm/s on average, and its quadrupole couplings missed 83 measured ones of various elements, three of them Sb's, by 10% in the median."}, "notes": ["The parameters are for atoms at rest. Velocities are for the γ ray of 37.13 keV. The coupling is eQVzz, for the ground level's tabulated quadrupole moment Q of −543 mb (Stone, IAEA, INDC(NDS)-0833, 2021).", "The hyperfine field rests on the calculated magnetic order, leaves out its orbital and dipolar parts, and isn't given as a value. At Sb in Pd₂MnSb it was 15% too large (Phys. Rev. C 13, OSTI 7362589).", "The isomer shift is against InSb, from the density at the nucleus by a straight line that is fitted to the measured shifts of 16 sites. In our tests that line put InSb itself at +0.47 mm/s, and not at zero. How well it ranks similar crystals hasn't been tested.", "Spin–orbit coupling is left out, which can move the gradients at and beside Bi and Sb. In our tests it moved some heavy elements' by next to nothing, and Bi's in Bi₂Se₃ by over half.", "The gradients are those of the magnetic state, whose order, uneven filling of the orbitals or slight distortion can give a site a gradient or an asymmetry that the structure's symmetry forbids.", "The remaining notes are on the crystal's structure and ground state.", "r²SCAN puts the magnetic metals Cr, Fe and Co too low in energy beside many of their compounds, so one that has been made can seem unstable, most of all where that element is among its competing phases.", "r²SCAN can give a metal moments that are too large, or that the real one lacks, and can choose the wrong order."], "values": {"sites": {"Sb": {"isomer_shift_mm_per_s": 2.82, "quadrupole_coupling_mm_per_s": 1.35, "Vzz_1e21_V_per_m2": -3.08, "asymmetry": 0, "Vzz_axis": "along c (towards a neighbouring Cr)", "contact_hyperfine_field_T": null}}}, "structure": {"cell": {"a": 10.69, "c": 5.338}, "sites": [["Ti", "4c", 0, 0.5, 0], ["Ti", "16k", 0.0733, 0.2151, 0.7647], ["Cr", "2a", 0, 0, 0], ["Bi", "8j", 0.3358, 0.8358, 0.25], ["Sb", "2b", 0, 0, 0.5]], "relaxed_in": "r²SCAN", "starting_structure": "a calculated one, made by putting other elements into a structure from the Materials Project or the Crystallography Open Database and relaxing it with the learned potential PET-OMat"}, "ground_state": {"method": "r²SCAN", "program": "dft", "energy_above_hull_meV_per_atom": 49, "magnetic_order": "antiferromagnetic"}, "notes_on_the_results": {"notes": ["At Sb the calculation gives a contact hyperfine field of size 1.0 T.", "By Löwdin's projections, Sb's valence shell holds 1.48 s and 3.88 p electrons, of which the p orbital along the axis of Vzz holds 1.28 electrons, and the two across it 1.30 each on average. These counts move charge from anions to cations, so they compare only between sites with like neighbours, and to about 0.03 electron. In our tests an imbalance of under 0.2 electron followed the gradient poorly. In a few test crystals an s electron was worth about −19 mm/s of shift, and a p electron +1."]}, "run_times": {"this_property": ["r²SCAN single point with electric field gradients, 2 runs (32 atoms, spin-polarised): 1.7 min (160 k-points) and 2.2 min (80 k-points) on 16 vCPUs.", "r²SCAN single point (32 atoms, 160 k-points, spin-polarised): 2.5 min on 16 vCPUs (AMD EPYC).", "Together these used 1.7 vCPU-hours."]}}